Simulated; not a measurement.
{"formula": "Ba4ZnN", "space_group": "I4_1/a", "property": "magnetic ground state among collinear orders", "method": {"name": "r²SCAN", "program": "dft", "known_error": "On metals with no moment on V to Ni or in an f shell in our tests, it told rightly whether a magnet has a net moment or is an antiferromagnet in 4 of 7, gave moments to 7 of 18 that have no magnetic order, and made weak magnets' moments several times too large. Its competing phases and elements may have used any of our builds. Put on one zero, their energies agreed within 0.13 meV per atom in nine of ten, but about one magnetic run in fifty ended in another state."}, "notes": ["The moments are spins alone, and a site's is that within a sphere whose radius is about 0.4 of its atom's shortest bond.", "The polarisation is averaged over about 0.1 eV.", "r²SCAN can give a metal moments that are too large, or that the real one lacks, and can choose the wrong order."], "caution": "Some of these results are doubtful; see the notes after them.", "structure": {"origin_choice": 2, "cell": {"a": 7.593, "c": 17.677}, "sites": [["Ba", "16f", 0.1511, 0.0087, 0.6992], ["Zn", "4a", 0, 0.25, 0.125], ["N", "4b", 0, 0.25, 0.625]], "relaxed_in": "r²SCAN", "starting_structure": "a calculated one from the Alexandria database"}, "values": {"magnetic_order": "ferromagnetic", "kind_of_order_is_decided_in_this_method": false, "net_moment_μB_per_formula_unit": 1.0, "magnetisation_T": 0.046, "site_moments_μB": {"N": 0.03}, "spin_polarisation_at_fermi_level_percent": 22, "list_of_orders": [{"order": "parallel spins", "energy_meV_per_magnetic_atom": 0}, {"order": "parallel spins (0.2 μB on Zn)", "energy_meV_per_magnetic_atom": 1.6}, {"order": "parallel spins (0.4 μB on Zn)", "energy_meV_per_magnetic_atom": 13.6}, {"order": "no moments", "energy_meV_per_magnetic_atom": 145}]}, "ground_state": {"method": "r²SCAN", "program": "dft", "energy_above_hull_meV_per_atom": 65}, "notes_on_the_results": {"notes": ["By their coarse meshes of k-points, the list's energies can be several meV off.", "The magnetic order is undecided, since a rougher run with opposed spins, which are slight within the atomic spheres, ended near or below parallel spins and wasn't followed up. The values are for the lowest of the other states.", "No state is clearly lower than this one, of those found from seven collinear starts. The list's distances and energies, per Zn, are from rougher runs with fewer k-points, on the structure relaxed from parallel spins. With the two compared states relaxed and with the full k-points, the best other state lies 142 meV per Zn higher. Most of the moment lies outside the spheres of the atoms that count as magnetic, so these energies aren't couplings between those atoms' spins. The list leaves out further states, from +27 up. One rougher run, whose opposed spins are slight within the atomic spheres, ended 0.1 meV per Zn below parallel spins, and isn't counted among the other states. So parallel spins may lead by less or not at all."]}}